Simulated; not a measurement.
{"formula": "Ca2Pd6As3", "space_group": "P-62m", "property": "Bader charges", "method": {"name": "r²SCAN, with Bader's analysis of the density", "program": "our DFT code", "known_error": "In our tests on over 100 crystals, our DFT code's and VASP's mean charges of an element differed by 0.01 e in the median, and by about 0.3 e at most, in perchlorates, where our DFT code's match a calculation with all the electrons."}, "notes": ["A Bader charge is not an oxidation state: in a salt it's usually smaller, and in an alloy it also counts how the atoms share the space.", "Our own script averages the atoms' charges, and gives any maximum of the density on a bond between two like atoms of a non-metal or metalloid to those atoms.", "Electrons between the atoms, as in an electride, count as an atom's unless the density has a maximum there."], "structure": {"cell": {"a": 7.352, "c": 4.347}, "sites": [["Ca", "2c", "1/3", "2/3", 0], ["Pd", "3f", 0.2136, 0, 0], ["Pd", "3g", 0.7077, 0, 0.5], ["As", "3g", 0.373, 0, 0.5]], "relaxed_in": "r²SCAN", "starting_structure": "a calculated one from the Open Quantum Materials Database"}, "values": {"mean_charges_e": {"Ca": 1.45, "Pd": -0.32, "As": -0.33}, "mean_basin_volumes_Å3": {"Ca": 13.4, "Pd": 19.5, "As": 19.9}}, "ground_state": {"method": "r²SCAN", "program": "our DFT code", "energy_above_hull_meV_per_atom": 0, "magnetic_order": "none"}, "run_times": {"this_property": ["Our DFT code, r²SCAN single point with Bader charges (11 atoms, 588 k-points): 47 s on 4 vCPUs (AMD EPYC)."]}}